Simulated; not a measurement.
{"formula": "ZnGaON", "space_group": "Pca2_1", "property": "spontaneous polarisation and its reversal", "method": {"name": "r²SCAN, by the Berry phase along a path from a relaxed non-polar structure, at 0 K", "program": "The DFT code, with our own scripts for that structure, the path, the branch and the barrier", "known_error": "In our tests on 22 ferroelectric phases, the polarisation at 0 K was typically 28% from the one measured at finite temperature and usually too high, by half or more in all five with barriers under 5 meV per atom. At worst it was 6.6 times the measured one in SrBi₂Ta₂O₉ and 3.5 times in Sn₂P₂S₆, or 1.9 and 2.3 times other published values, which we took up only after seeing those misses. No measurement tests the barrier or the field."}, "notes": ["The polarisation is the change from the reference, a non-polar structure halfway to the reversed crystal, on the one branch that the Berry phase follows over 7 points of a path from there to the crystal, which are interpolated and not relaxed. It is the charge that this route carries, and one that moves other atoms, or turns whole molecules, can give another size or the opposite sign.", "The reference was relaxed with its symmetry held, and is given with its own axes, origin and order of sites.", "The shifts of the crystal's sites run from the reference to the crystal, and are measured from the mean of the O atoms.", "The reference is the top of the path. Another route could be easier.", "The ideal field comes from the path's steepest slope of the energy against the polarisation, with the whole crystal turning over at once. Real crystals switch at far lower fields, by moving the walls between domains, if they don't break down first.", "Of two possible references that were found, DFT was given only the one that a learned potential, PET-OMat, chose after relaxing each itself. No value here is the potential's.", "The remaining notes are on the crystal's structure and ground state.", "The gap of an oxide of Zn, Cd, In or tetravalent Sn in r²SCAN is often half the real one."], "values": {"spontaneous_polarisation_μC_per_cm2": 109, "switching_barrier_upper_bound_meV_per_atom": 167, "polar_well_depth_upper_bound_meV_per_atom": 167, "ideal_switching_field_upper_bound_MV_per_cm": 36.7, "its_components_along_the_axes_μC_per_cm2": {"c": 109}, "quanta_between_branches_μC_per_cm2": {"c": 44.9}, "shifts_along_the_polarisation_Å": {"Zn": 0.57, "Ga": 0.57, "O": 0.0, "N": -0.11}, "reference_band_gap_eV": 1.4, "reference_energy_above_the_crystal_meV_per_atom": 167, "reference_structure": {"space_group": "Pbcm", "cell": {"a": 6.732, "b": 5.814, "c": 4.589}, "sites": [["Zn", "4d", 0.1305, 0.082, 0.25], ["Ga", "4d", 0.3802, 0.5849, 0.25], ["O", "4d", 0.1305, 0.4248, 0.25], ["N", "4d", 0.3791, 0.9118, 0.25]]}}, "structure": {"cell": {"a": 5.561, "b": 6.41, "c": 5.206}, "sites": [["Zn", "4a", 0.0793, 0.1336, 0], ["Ga", "4a", 0.0875, 0.6168, 0.0008], ["O", "4a", 0.0736, 0.1325, 0.3904], ["N", "4a", 0.0905, 0.6184, 0.3695]], "relaxed_in": "r²SCAN", "starting_structure": "a calculated one from the Open Quantum Materials Database"}, "ground_state": {"method": "r²SCAN", "program": "dft", "energy_above_hull_meV_per_atom": 10, "magnetic_order": "none"}, "notes_on_the_results": {"notes": ["The path has a gap at every point that was calculated.", "The remaining notes are on the crystal's structure and ground state.", "The crystal lies 10 meV per atom above another structure of this formula, one from our own calculations in space group P3m1."]}, "run_times": {"this_property": ["The learned potential PET-OMat, screening of polarisation-switching paths (16 atoms, 2 paths): 15 s on 4 vCPUs (AMD EPYC).", "r²SCAN relaxation, 2 runs (16 atoms, 48 k-points): 23 s (3 steps) and 3.4 min (13 steps) on 4 vCPUs (Intel Xeon).", "r²SCAN single point (16 atoms, 240 k-points): 23 s on 4 vCPUs (Intel Xeon).", "r²SCAN single point with band energies (16 atoms, 48 k-points, bands at 93 k-points): 9 s on 16 vCPUs (Intel Xeon).", "r²SCAN single point with band energies, 3 runs (16 atoms, 48 k-points): from 6 s (bands at 27 k-points) to 18 s (bands at 5 k-points) on 4 vCPUs, summing to 34 s.", "r²SCAN single point with Berry-phase polarisation, 7 runs (16 atoms, 210 k-points): 82 s to 2.4 min each on 4 vCPUs (Intel Xeon), summing to 13 min.", "Together these used 74 vCPU-minutes."]}}